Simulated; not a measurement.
{"formula": "Fe4Ir2AlSi", "space_group": "P-4m2", "property": "magnetic moments under pressure", "method": {"name": "r²SCAN, from cells of slightly less and more volume with the shape and atoms relaxed, at 0 K", "program": "dft", "known_error": "In our tests of r²SCAN on three strongly magnetic metals, the net moment's fall with pressure was within 12% of the measured one in two of them, but three times too small in YFe₂, and in 29 crystals whose d ln m/d ln V was 1 or more, another meta-GGA found no magnetic order in half, and typically differed by a factor of two in the rest."}, "notes": ["The values leave out spin–orbit coupling.", "The remaining notes are on the crystal's structure and ground state.", "r²SCAN puts the magnetic metals Cr, Fe and Co too low in energy beside many of their compounds, so one that has been made can seem unstable, most of all where that element is among its competing phases.", "r²SCAN can give a metal moments that are too large, or that the real one lacks, and can choose the wrong order."], "structure": {"cell": {"a": 4.125, "c": 5.875}, "sites": [["Fe", "1a", 0, 0, 0], ["Fe", "1c", 0.5, 0.5, 0.5], ["Fe", "2g", 0, 0.5, 0.2551], ["Ir", "2g", 0, 0.5, 0.7429], ["Al", "1b", 0.5, 0.5, 0], ["Si", "1d", 0, 0, 0.5]], "relaxed_in": "r²SCAN", "starting_structure": "a calculated one from the Open Quantum Materials Database"}, "values": {"log_moment_slope_with_log_volume": 0.86, "hydrostatic_bulk_modulus_GPa": 210}, "ground_state": {"method": "r²SCAN", "program": "dft", "energy_above_hull_meV_per_atom": 54, "magnetic_order": "ferromagnetic"}, "notes_on_the_results": {"notes": ["With 2% less and more volume (steps of 0.02 in ln V), and the shape and atoms relaxed, in the same magnetic order, the pressure changes by +4.45 and −3.95 GPa, which is a bulk modulus of 210 GPa. Each 1% of volume changes a by 0.34% and c by 0.32%.", "The integral of the spin density's size, which is 1.50 μB per atom, changes by −1.61% when squeezed and by +1.81% when stretched, so d ln m/d ln V is 0.86. The net moment changes by −0.145 and +0.178 μB per formula unit."]}, "run_times": {"this_property": ["r²SCAN relaxation in a fixed cell, 5 runs (8 atoms, 864 k-points, spin-polarised): from 24 s (2 steps) to 47 s (3 steps) on 16 vCPUs (Intel Xeon), summing to 2.6 min."]}}